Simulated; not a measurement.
{"formula": "Rb3Co2Br8", "space_group": "R-3m", "property": "relaxed structure and formation energy", "method": {"name": "r²SCAN+U+rVV10 (U = 2.3 eV on Co)", "program": "dft", "known_error": "On oxides and halides with a U in our tests, it missed measured formation enthalpies by 0.03 eV per atom and volumes by 2% on average. Its competing phases and elements may have used any of our builds. Put on one zero, their energies agreed within 0.13 meV per atom in nine of ten, but about one magnetic run in fifty ended in another state."}, "notes": ["A learned potential took the relaxation's first steps, and DFT finished it. No distortion of lower symmetry was looked for, except any that an order of spins or orbitals brings, so the crystal may be unstable against one.", "The hull is built from a list of measured and predicted phases of these elements, in the same method. Most of those were relaxed by a learned potential and then loosely by DFT, which in a few left the potential's cell as it was.", "The energies of the metals with a U, and of O₂, F₂ and Cl₂, each have a shift that is fitted to measured formation enthalpies.", "The states at the Fermi level are averaged over about 0.1 eV.", "A label such as Rb1 counts that element's sites, in the structure's order.", "The formation energy is relative to bcc Rb, Co's fitted energy and solid Br₂.", "Our list of phases has no other structure of this formula, so none was compared.", "r²SCAN+U+rVV10 can choose the wrong magnetic order, or give one to a crystal that really has none."], "caution": "Some of these results are doubtful; see the notes after them.", "values": {"formation_energy_eV_per_atom": -1.195, "energy_above_hull_meV_per_atom": 68, "band_gap_eV": 0.0, "states_at_fermi_level_per_eV_per_atom": 0.58, "unenhanced_sommerfeld_coefficient_mJ_per_K2_per_mol_of_atoms": 1.37, "density_g_per_cm3": 3.87, "volume_Å3_per_atom": 33.49, "magnetic_order": "ferromagnetic", "kind_of_order_is_decided_in_this_method": false, "net_moment_μB_per_formula_unit": 5.0, "dimensions_of_bonding": 3, "is_polar": false, "nearest_neighbours_Å": {"Co–Br": 2.37, "Rb–Br": 3.3}, "neighbours": {"Rb1": "12 Br (6 at 3.59 and 6 at 4.20 Å) [distorted RbBr₁₂ icosahedron]", "Rb2": "10 Br (1 at 3.30, 3 at 3.56 and 6 at 3.69 Å)", "Co": "4 Br at 2.37 Å [CoBr₄ tetrahedron, angles 106 to 113°]", "Br1": "1 Co at 2.37 Å and 4 Rb (1 at 3.30 and 3 at 4.20 Å)", "Br2": "1 Co at 2.37 Å and 4 Rb (1 at 3.56, 1 at 3.59 and 2 at 3.69 Å)"}, "lowest_mixture_of_other_formulas": [{"formula": "Rb2CoBr4", "space_group": "P2_1/m", "share_of_atoms": 0.673, "formation_energy_eV_per_atom": -1.459, "structure_is_by_analogy": true}, {"formula": "CoBr2", "space_group": "P-3m1", "share_of_atoms": 0.173, "formation_energy_eV_per_atom": -0.68}, {"formula": "RbBr3", "space_group": "Pnma", "share_of_atoms": 0.154, "formation_energy_eV_per_atom": -1.063, "structure_is_by_analogy": true}], "energy_above_that_mixture_meV_per_atom": 68}, "structure": {"cell": {"a": 7.26, "c": 28.613}, "sites": [["Rb", "3a", 0, 0, 0], ["Rb", "6c", 0, 0, 0.2065], ["Co", "6c", 0, 0, 0.4045], ["Br", "6c", 0, 0, 0.3218], ["Br", "18h", 0.1597, 0.8403, 0.1038]], "relaxed_in": "r²SCAN+U+rVV10 (U = 2.3 eV on Co)", "before_relaxation": {"source": "a calculated one from the Alexandria database", "space_group": "R-3m", "cell": {"a": 7.601, "c": 29.026}, "sites": [["Rb", "3a", 0, 0, 0], ["Rb", "6c", 0, 0, 0.2088], ["Co", "6c", 0, 0, 0.4086], ["Br", "6c", 0, 0, 0.3278], ["Br", "18h", 0.1645, 0.8355, 0.1028]]}}, "notes_on_the_results": {"notes": ["The magnetic order is undecided, since the lowest states are too close to rank with confidence.", "Occupations of the d shells' natural orbitals, out of 1 for each spin, with U = 2.3 eV on Co: Co, majority 1.00 × 3, 0.98 × 2 and minority 0.99 × 2, 0.14 × 2, 0.13.", "The electrons with a U may settle in several states, and this is the lowest that a search found in this cell.", "The crystal comes out as a metal with its U, which suits insulators: a U favours moments, and an order of charges or orbitals that would open a gap can be missed."]}, "run_times": {"relaxation_and_ground_state": ["The learned potential PET-OMat, first guess at the structure, which DFT may not use (13 atoms): 8 s on 4 vCPUs (AMD EPYC).", "r²SCAN+U+rVV10 single point, 2 runs (13 atoms, 25 k-points, spin-polarised): 89 s to 2.0 min each on 4 vCPUs (Intel Xeon).", "r²SCAN+U+rVV10 search for the lowest filling of the orbitals, 2 runs (13 atoms, 2×2×2 k-mesh, spin-polarised, light settings): 44 s to 3.4 min each on 4 vCPUs (Intel Xeon).", "r²SCAN+U+rVV10 relaxation (13 atoms, 108 k-points, spin-polarised, 7 steps): 23 s on 16 vCPUs (Intel Xeon).", "r²SCAN+U+rVV10 single point, 10 runs (13 atoms): from 13 s (16 k-points, spin-polarised, light settings) to 39 s (49 k-points, spin-polarised, light settings) on 4 vCPUs (Intel Xeon), summing to 4.1 min.", "r²SCAN+U+rVV10 single point, 11 runs (spin-polarised): from 7 s (13 atoms, 36 k-points, light settings) to 22 s (52 atoms, 16 k-points, light settings) on 16 vCPUs, summing to 2.5 min.", "r²SCAN+U+rVV10 single point with band energies, 3 runs (13 atoms, 196 k-points, spin-polarised): from 8 s (bands at 12 k-points) to 20 s (bands at 90 k-points) on 16 vCPUs (AMD EPYC), summing to 39 s.", "Together these used 1.7 vCPU-hours."]}}